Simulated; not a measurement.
{"formula": "InBr3", "space_group": "C2/m", "property": "electric field gradients and quadrupole couplings", "method": {"name": "r²SCAN+rVV10", "program": "dft", "known_error": "In our tests on 74 crystals, 83 quadrupole couplings of various elements lay typically 10% from the measured ones, and within 25% four times in five, though small ones can be far off."}, "notes": ["The gradients are for atoms at rest. Vzz is the tensor's principal value of largest size. A coupling is the size of eQVzz/h, for the isotope's tabulated quadrupole moment Q (Stone, IAEA, INDC(NDS)-0833, 2021). A site's number counts its element's sites in the structure's order.", "Spin–orbit coupling is left out, which can move the gradients at and beside In. In our tests it moved some heavy elements' by next to nothing, and Bi's in Bi₂Se₃ by over half.", "The remaining notes are on the crystal's structure and ground state.", "The gap of a halide in r²SCAN+rVV10 is typically 25 to 35% too narrow, by our tests."], "structure": {"cell": {"a": 6.729, "b": 11.648, "c": 6.683, "beta": 109.16}, "sites": [["In", "4g", 0, 0.1665, 0], ["Br", "4i", 0.2321, 0, 0.2477], ["Br", "8j", 0.2474, 0.173, 0.7556]], "relaxed_in": "r²SCAN+rVV10", "starting_structure": "a measured one from the Crystallography Open Database"}, "values": {"sites": {"In": {"Vzz_1e21_V_per_m2": 0.31, "asymmetry": 0.33, "isotope": "115In", "quadrupole_coupling_size_MHz": 5.79, "highest_NQR_line_MHz": 0.956}, "Br1": {"Vzz_1e21_V_per_m2": -28.5, "asymmetry": 0.31, "Vzz_axis": "at 90° to its shortest bond (to In)", "isotope": "79Br", "quadrupole_coupling_size_MHz": 212, "highest_NQR_line_MHz": 108}, "Br2": {"Vzz_1e21_V_per_m2": -28.5, "asymmetry": 0.34, "Vzz_axis": "at 90° to its shortest bond (to In)", "isotope": "79Br", "quadrupole_coupling_size_MHz": 213, "highest_NQR_line_MHz": 108}}}, "ground_state": {"method": "r²SCAN+rVV10", "program": "dft", "energy_above_hull_meV_per_atom": 0, "magnetic_order": "none"}, "notes_on_the_results": {"notes": ["By Löwdin's projections, Br1's p orbital along the axis of Vzz holds 1.94 electrons, and the two across it 1.68 each on average; Br2's p orbital along the axis of Vzz holds 1.94 electrons, and the two across it 1.68 each on average. These counts move charge from anions to cations, so they compare only between sites with like neighbours, and to about 0.03 electron. In our tests such counts followed large changes of a gradient, but not always those of about 10%."]}, "run_times": {"this_property": ["r²SCAN+rVV10 single point with electric field gradients (8 atoms, 180 k-points): 14 s on 4 vCPUs (AMD EPYC).", "r²SCAN+rVV10 single point (8 atoms, 180 k-points): 17 s on 4 vCPUs (AMD EPYC).", "Together these used 2.1 vCPU-minutes."]}}